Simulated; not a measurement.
{"formula": "Cs2Ac2US6", "space_group": "C2/m", "property": "effective masses", "method": {"name": "r²SCAN+rVV10 without spin–orbit coupling or phonons, as the bare bands' conductivity masses, averaged over each edge's carriers at 300 K", "program": "The DFT code and BoltzTraP2 26.3.1"}, "notes": ["A carrier's mass is the harmonic mean over directions.", "The distance to the next band is the least at one k-point, among the states within 0.1 eV of the edge.", "A density-of-states mass is that of one band with both spins which would hold as many carriers.", "The moments are held in their order, which a real crystal may have lost at 300 K. Another order, even of nearly the same energy, can halve or double a heavy mass.", "Values are capped at 50 mₑ. A heavier mass is only rough, and the interpolation's noise can make it far too light.", "In reality an actinide's 5f bands are much changed by spin–orbit coupling and by correlation, which are left out, so the figures for any edge that is made of them are only a rough guide.", "Coordinates of k are in the reciprocal axes of the conventional cell.", "The remaining notes are on the crystal's structure and ground state.", "A partly filled 5f shell has several states in r²SCAN, and a calculation can end in one that is up to 0.1 eV per atom above the lowest, with another gap and another ranking of the magnetic orders.", "The ground state's moments on uranium are the spins alone, without the orbital moments that spin–orbit coupling brings. The real moments on uranium, and their order, may be quite different, or they may vanish.", "r²SCAN puts the filled 5f levels of uranium too high and the empty ones too low, so the real gap may be much wider than r²SCAN's.", "With spin–orbit coupling a gap in r²SCAN+rVV10 is usually too narrow, so it needn't be nearer the real one than the gap without.", "r²SCAN+rVV10 can choose the wrong magnetic order, or give one to a crystal that really has none."], "caution": "Some of these results are doubtful; see the notes after them.", "structure": {"cell": {"a": 7.504, "b": 12.841, "c": 8.514, "beta": 107.12}, "sites": [["Cs", "4g", 0, 0.1707, 0], ["Ac", "4h", 0, 0.3342, 0.5], ["U", "2c", 0, 0, 0.5], ["S", "4i", 0.2408, 0, 0.3156], ["S", "8j", 0.2161, 0.1558, 0.6844]], "relaxed_in": "r²SCAN+rVV10", "starting_structure": "a calculated one from the Alexandria database"}, "values": {"electron_mass_mₑ": 12, "electron_masses_by_direction_mₑ": {"along a": 6.0, "along b": 13, "normal to the ab plane": "over 50"}, "electron_density_of_states_mass_mₑ": 9.3, "effective_density_of_conduction_states_at_300_K_per_cm3": 7.1e+20, "conduction_bottom_at": "zone-boundary point k = (0, 1, 0)", "distance_to_the_next_conduction_band_of_its_spin_eV": 0.0, "distance_to_the_conduction_bottom_of_the_other_spin_eV": 0.74, "hole_mass_mₑ": 8.4, "hole_masses_by_direction_mₑ": {"along b": 5.0, "along a": 6.4, "normal to the ab plane": "over 50"}, "hole_density_of_states_mass_mₑ": 7.3, "effective_density_of_valence_states_at_300_K_per_cm3": 5e+20, "valence_top_at": "near k = (0.71, 0, −0.42)", "distance_to_the_next_valence_band_of_its_spin_eV": 0.08, "distance_to_the_valence_top_of_the_other_spin_eV": 1.5}, "ground_state": {"method": "r²SCAN+rVV10", "program": "dft", "energy_above_hull_meV_per_atom": 59, "magnetic_order": "ferromagnetic", "kind_of_order_is_decided_in_this_method": false}, "notes_on_the_results": {"notes": ["Electrons, whose edge lies at the zone-boundary point k = (0, 1, 0): 6.05 mₑ along a, 12.6 along b and 76 normal to the ab plane, with a harmonic mean of 11.6. Their density-of-states mass, that of one band with both spins which would hold as many carriers as all their valleys do, is 9.27 mₑ. At the edge's own wavevector, the next band of its spin lies 0.06 eV higher. Among the states within 0.1 eV of the edge, that vertical distance falls to zero. The other spin's edge lies about 0.74 eV higher.", "Holes, whose edge lies at a point near k = (0.71, 0, −0.42): 5.02 mₑ along b, 6.39 along a and 330 normal to the ab plane, with a harmonic mean of 8.36. Their density-of-states mass, that of one band with both spins which would hold as many carriers as all their valleys do, is 7.35 mₑ. At the edge's own wavevector, the next band of its spin lies 0.17 eV lower. Among the states within 0.1 eV of the edge, that vertical distance falls to about 0.08 eV. The other spin's edge lies about 1.50 eV lower.", "HSE06 puts the valence top near k = (0.33, 1, −0.33), so the holes' masses may differ from these.", "The gap of these bands, 0.84 eV, is well under HSE06's, 2.78, so their edges may be other states than the real ones, or have other shapes.", "The remaining notes are on the crystal's structure and ground state.", "The magnetic order is undecided, since the lowest states are too close to rank with confidence. The spins lie 7.4 Å or more apart and hardly couple, so they would be paramagnetic at all but the lowest temperatures."], "on_the_method": {"known_error": "We have no test on magnets or on bands as narrow as its electrons' and holes', whose masses depend strongly on the functional, and whose real carriers often hop as small polarons."}}, "run_times": {"this_property": ["r²SCAN+rVV10 single point with band energies, 5 runs (11 atoms, 100 k-points, spin-polarised): from 56 s (bands at 2 k-points) to 2.5 min (bands at 296 k-points) on 16 vCPUs, summing to 8.2 min.", "BoltzTraP2, band interpolation and Boltzmann transport (11 atoms, 5 bands, 311 irreducible k-points): 3 s on 4 vCPUs (Intel Xeon).", "Together these used 2.2 vCPU-hours."]}}